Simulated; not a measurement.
{"formula": "Cu2CdSnTe2Se2", "space_group": "Fmm2", "property": "surface energy and work function", "of": {"face": "(1 1 1)", "terminations": ["half a plane of Se, with Cu at 0.77 Å beneath it as cut", "half a plane of Se, with Cd at 0.70 Å beneath it as cut"]}, "method": {"name": "r²SCAN+rVV10 on a slab", "program": "dft", "known_error": "In our r²SCAN tests, work functions were 0.2 eV too low on average and up to 0.7 (37 faces of 16 crystals), and five elements' mean surface energies within 21% of measurement; compounds' are untested."}, "notes": ["The surface stress is rough: in our test on one face of a metal, it went from 0.8 to 1.9 N/m with the mesh and the thickness.", "The cut leaves half of one plane on each side, and a face that ends in a whole plane can have very different values.", "The slab's two sides differ, so its energy and stress are their means, and any pair of numbers is in the order of the terminations.", "The slab is bare and stoichiometric. A learned potential (PET-OMat) chose its cut and starting positions, from which r²SCAN+rVV10 relaxed it, with its middle held. A reconstruction may have been missed, and no other thickness was tried.", "The values leave out spin–orbit coupling.", "The remaining notes are on the crystal's structure and ground state.", "r²SCAN+rVV10 puts Cu's and Ag's filled d levels too high, so such a compound's gap is typically 0.6 to 1.1 eV too narrow, and can close."], "caution": "Some of these results are doubtful; see the notes after them.", "values": {"mean_surface_energy_J_per_m2": 0.59, "work_function_eV": [5.44, 5.02], "mean_tensile_surface_stress_averaged_over_directions_N_per_m": 0.4, "outer_atoms_move_out_from_slab_middle_A": [{"Se": -0.18}, {"Se": 0.14}]}, "structure": {"cell": {"a": 8.509, "b": 8.541, "c": 11.839}, "sites": [["Cu", "8b", 0.25, 0.25, 0], ["Cd", "4a", 0, 0, 0.2267], ["Sn", "4a", 0, 0, 0.7333], ["Te", "8c", 0, 0.2505, 0.881], ["Se", "8d", 0.242, 0, 0.5982]], "relaxed_in": "r²SCAN+rVV10", "starting_structure": "a calculated one from the Open Quantum Materials Database", "slab": {"atoms": 48, "thickness_A": 16.1, "surface_cell": {"a": 7.3, "b": 11.21, "gamma": 78.2}}}, "ground_state": {"method": "r²SCAN+rVV10", "program": "dft", "energy_above_hull_meV_per_atom": 32, "magnetic_order": "none"}, "notes_on_the_results": {"notes": ["Relaxing forms new Cd–Se bonds of 2.66 Å in place of severed ones.", "It moves Cd atoms by up to 2.3 Å, so the values are of a face that has rearranged, and may no longer end as it was cut.", "The cut breaks 2.5 Cd–Te (2.81 Å), 2.5 Cu–Se (2.43 Å), 2.5 Cu–Te (2.55 Å), 1.2 Cd–Se (2.67 Å) and 1.2 Sn–Se (2.61 Å) bonds per nm², for the two new faces together.", "Another cut of this face gives 0.55 J/m², as the mean of its two sides."]}, "run_times": {"this_property": ["The learned potential PET-OMat, first guess at the structure, which DFT may not use (8 atoms): 8 s on 4 vCPUs (Intel Xeon).", "The learned potential PET-OMat, screening and relaxations of candidate slabs, 3 runs (at most 112 atoms): from 36 s (1 face) to 3.3 min (13 faces) on 16 vCPUs, summing to 5.0 min.", "r²SCAN+rVV10 relaxation in a fixed cell, 4 runs (cell with vacuum): from 71 s (24 atoms, 36 k-points, 5 steps) to 6.3 min (48 atoms, 20 k-points, 8 steps) on 16 vCPUs (AMD EPYC), summing to 14 min.", "r²SCAN+rVV10 single point, 7 runs: from 25 s (8 atoms, 1,024 k-points) to 3.4 min (48 atoms, 40 k-points, cell with vacuum) on 16 vCPUs (AMD EPYC), summing to 12 min.", "r²SCAN+rVV10 single point with band energies, 2 runs (cell with vacuum): 87 s (24 atoms, 81 k-points, bands at 20 k-points) and 4.3 min (48 atoms, 40 k-points, bands at 17 k-points) on 16 vCPUs (AMD EPYC).", "Together these used 9.8 vCPU-hours.", "These runs were for 4 cuts of its faces together."]}}